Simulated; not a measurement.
{"formula": "SiC", "space_group": "P6_3mc", "property": "doping limits", "method": {"name": "r²SCAN supercells of the charged native defects, at one k-point, corrected for their size, and set against HSE06's band edges, with the energies of some that come near setting a limit from a larger supercell of 156 atoms", "program": "VASP 6.6.1, with our DFT code for the band edges and the permittivity, and pydefect 0.10.1 for the correction", "known_error": "Where two crystals' limits differed by 0.75 eV or more, the one with the lower value had reached the higher measured carrier density in 26 of 26 p-type pairs, mostly against three oxides, and 36 of 47 n-type ones, and in wide gaps the limits can be too hopeful by 0.7 eV or more."}, "notes": ["A limit is the Fermi level at which the first of these native defects costs nothing, and says nothing of whether a dopant dissolves or is shallow.", "The remaining notes are on the crystal's structure and ground state.", "The gap in r²SCAN is typically 20 to 30% too narrow, by our tests."], "caution": "Some of these results are doubtful; see the notes after them.", "values": {"host_band_gap_eV": 3.16, "p_type_limit_above_valence_band_eV": -0.79, "n_type_limit_below_conduction_band_eV": -1.14, "growth_for_these_limits": "the best for each doping"}, "structure": {"cell": {"a": 3.075, "c": 5.048}, "sites": [["Si", "2b", "1/3", "2/3", 0], ["C", "2b", "1/3", "2/3", 0.3758]], "relaxed_in": "r²SCAN", "starting_structure": "a measured one from the Crystallography Open Database"}, "ground_state": {"method": "r²SCAN", "program": "our DFT code", "energy_above_hull_meV_per_atom": 0, "magnetic_order": "none"}, "notes_on_the_results": {"notes": ["The limits are from vacancies of Si and C; interstitial Si and C. Net charges are in brackets, with any spin. With its electrons paired, each is taken at its usual charges, or, if it has none, at growing charges of both signs, up to one that is too great for it, and beyond 4 only as far as its ions' full charges lead. Unpaired electrons are tried where one of those states has a level for them. A listed state needn't be the defect's stable one anywhere in the gap, and at a high charge may include carriers that the host traps beside it. The supercell has 64 atoms, and its images lie 9.6 Å apart. There, at one mean-value k-point, away from Γ, VASP relaxed 35 defect structures with PBEsol, and then, with r²SCAN, each defect's best at each charge that it held. A relaxation stops, often at its first step in the second functional, once it is predicted to gain under 4 meV more in the first or 8 meV in the second, and that gain is counted. One that runs out of steps may have up to 50 meV left. The size correction (after Kumagai and Oba) uses a static permittivity of 9.6 to 10.7 by axis.", "Aligned by the mean electrostatic potential, HSE06's valence-band top lies 0.48 eV below r²SCAN's, and its conduction-band bottom 0.02 eV above r²SCAN's, whose gap is 2.66 eV with the supercell's settings. The chemical potentials are bounded by the crystal's competing phases, calculated in our DFT code with r²SCAN at 0 K. Any lower form of its own formula is ignored.", "With r²SCAN, VASP also relaxed the defects that come within 0.2 eV of setting a limit in a larger supercell, of 156 atoms whose images lie 12.2 Å apart, and corrected them likewise. That changed their energies by +0.30 eV for the C vacancy (2+) and −0.08 eV for the Si vacancy (4−). The results include those changes, while the structures and the other defects' energies are the first cell's. The first cell alone gave a p-type limit of −0.64 eV and an n-type limit of −1.16 eV. In our tests, doubling the cell once more moved such defects' pinning levels by 0.03 eV on average, either way, and by 0.16 at most.", "p-type limit: −0.79 eV, counted from the valence-band top into the gap, and so inside the band. Only with the Fermi level there would the C vacancy (2+) cost nothing. This is in the growth that favours p-type doping most, with chemical potentials, counted from the elements at 0 K, of −0.59 eV for Si and 0.00 eV for C, in equilibrium with elemental C.", "In that growth, with the Fermi level at the valence-band top, the formation energies, in the order in which the donors would pin it, are 1.59 eV for the C vacancy (2+), 4.91 eV for interstitial Si (4+), 5.76 eV for interstitial C (4+), 4.97 eV for interstitial Si (3+, spin 1/2), 5.44 eV for interstitial C (3+, spin 1/2), 4.13 eV for interstitial C (2+), 2.98 eV for the C vacancy (+, spin 1/2) and 4.91 eV for interstitial C (+, spin 1/2). Where a defect costs more at a greater charge, by these energies it never takes that charge with the Fermi level in the gap. Around the C vacancy (2+), its 4 nearest Si (at first 1.89 Å away) move about 0.15 Å outwards.", "n-type limit: −1.14 eV, counted from the conduction-band bottom into the gap, and so inside the band. Only with the Fermi level there would the Si vacancy (4−) cost nothing. This is in the growth that favours n-type doping most, with chemical potentials, counted from the elements at 0 K, of 0.00 eV for Si and −0.59 eV for C, in equilibrium with elemental Si.", "In that growth, with the Fermi level at the conduction-band bottom, the formation energies, in the order in which the acceptors would pin it, are 4.55 eV for the Si vacancy (4−), 5.69 eV for the C vacancy (4−), 4.53 eV for the Si vacancy (3−, spin 1/2), 4.59 eV for the C vacancy (3−, spin 1/2), 3.54 eV for the C vacancy (2−), 11.16 eV for interstitial C (4−), 6.21 eV for interstitial C (2−), 3.94 eV for the C vacancy (−, spin 1/2) and 6.47 eV for interstitial C (−, spin 1/2). Where a defect costs more at a greater charge, by these energies it never takes that charge with the Fermi level in the gap. Around the Si vacancy (4−), its 4 nearest C (at first 1.89 Å away) move about 0.2 Å outwards.", "HSE06 often falls short in a gap this wide. DD-RSH-CAM, a hybrid whose exact exchange follows the crystal's screening in r²SCAN, puts the band edges 3.4 eV apart, by our DFT code and without spin–orbit coupling. With its edges in place of HSE06's, the same defects would give a p-type limit of −0.73 eV and an n-type limit of −0.92 eV. In our tests on four oxides and nitrides, published n-type limits lay within about 0.2 eV of DD-RSH-CAM's, and three p-type ones between the two hybrids'.", "The C vacancy (4+) and the C vacancy (3+) are left out, since each doesn't hold that charge here, and takes electrons from the valence band or from distant atoms. Interstitial C (3−) is left out, since it doesn't hold that charge here, and gives electrons to the conduction band or to distant atoms. Whether a defect holds a charge was tested only in PBEsol or r²SCAN, so a state that is left out might be held with the Fermi level between r²SCAN's band edge and HSE06's. The p-type limit lies beyond r²SCAN's own band edge, so such a state could pin the Fermi level sooner. Far inside a band, a charge state that wasn't calculated can form first. So may one that the defect doesn't hold at the band's edge. Such a limit can therefore be too hopeful, by up to about 1 eV.", "Another form of this crystal is 4 meV per atom lower, so this one may be unstable to a distortion that this supercell can't hold.", "The remaining notes are on the crystal's structure and ground state.", "Another structure of this formula is level with the crystal within the error of its estimate. The estimate rests on a stored DFT result in VASP's r²SCAN, shifted by a fit to the scale of our DFT code's r²SCAN. Only the shift depends on a structure that a learned potential relaxed."]}, "run_times": {"this_property": ["Our DFT code, r²SCAN single point (4 atoms, 320 k-points): 3 s on 4 vCPUs (AMD EPYC).", "Our DFT code, HSE06 single point with band energies (4 atoms, 320 k-points, bands at 1 k-point): 7 s on 16 vCPUs (AMD EPYC).", "Our DFT code, r²SCAN single point with band energies (4 atoms, 600 k-points, bands at 4 k-points): 3 s on 4 vCPUs (AMD EPYC).", "Our DFT code, r²SCAN DFPT Γ-point phonons, permittivity and Born charges with their ground state (4 atoms, 320 k-points, 320-point k-mesh for the density and further k-points of its own for the field's response): 12 s on 4 vCPUs (AMD EPYC).", "pydefect, finite-size charge corrections, 54 runs: 1 to 3 s each on 4 vCPUs, summing to 1.8 min.", "Our DFT code, r²SCAN DFPT permittivity and Born charges with their ground state (4 atoms, 320 k-points, 320-point k-mesh for the density and further k-points of its own for the field's response): 9 s on 4 vCPUs (AMD EPYC).", "Our DFT code, RPA@r²SCAN dielectric matrix at one q-point with its ground state (4 atoms, 18 k-points, 371 empty bands, 150 eV screening cutoff): 3 s on 4 vCPUs (AMD EPYC).", "Our DFT code, DD-RSH-CAM single point (4 atoms, 320 k-points): 5 s on 16 vCPUs (AMD EPYC).", "Our DFT code, DD-RSH-CAM's screened stand-in single point with band energies (4 atoms, 320 k-points, bands at 1 k-point): 9 s on 16 vCPUs (AMD EPYC).", "Its runs, timed or not, include those on the perfect crystal, and any on an element, but not those behind its hull of competing phases."]}}